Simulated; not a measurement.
{"material": "amorphous Ta₀.₆Al₀.₄O₁.₈N₀.₂ on 4H-SiC", "family": "amorphous insulators on GaN and silicon carbide", "design": {"channel": "4H-SiC", "host": "Ta", "guest": "Al", "share": 0.4, "nitrogen": 0.1}, "what": "one periodic stack of amorphous Ta₀.₆Al₀.₄O₁.₈N₀.₂ and 4H-SiC(0001), with two interfaces", "formula": "Al13Ta20C120H24N7O71Si120", "method": "Quenched from the melt with the learned potential PET-MAD, and partly relaxed in r²SCAN with the channel's inner planes held. The barriers use this stack's line-up, HSE06 edges for the channel, and dielectric-dependent PBE0 edges for the vibrating glass. The channel is two mirrored halves, whose backs are capped with hydrogen and face each other across a gap.", "check_against_measurements": {"summary": "Barriers for holes were compared with 18 photoemission values from three groups, mostly of simple oxides on GaN. A change of insulator within one group's values was 0.63 eV off, against 1.03 eV for predicting no change, but among the metal oxides alone it was hardly better than predicting no change. Barriers for electrons failed the same check (1.6 eV off, no better than no change), and oxynitrides, the interface's own dipole and the other properties are unchecked.", "properties": {"barrier for holes": {"bar": "missed, with an error in a change of 0.63 eV, where 0.5 was allowed and predicting no change gives 1.03", "least_change_taken_as_resolved": "0.65 eV"}}, "failed": {"barrier for electrons": "an error in a change of 1.63 eV, against a bar of 0.50 and 1.60 for predicting no change"}}, "known_limit": "Against 12 measured cases on GaN and SiC, ten of this method's conduction edges were within about 0.8 eV, as often high as low. MgO's was about 3 eV too low, and that of an oxide of Al and Ti 1.5 eV too high. So a change in the barrier for electrons between insulators was no better than predicting none.", "caveats": ["By our own rule, a cell is partly crystallised if its cations' strongest Bragg peak is over half a perfect crystal's. Glassy ones have 0.15 to 0.4 of it, and some lie between.", "The hybrid's gaps of these glasses can miss those of real films by about 2 eV either way. Silica's is 9.9 eV against a measured 8.9 (Afanas'ev and Stesmans, 2000), and MgO's barriers on GaN are 2.3 eV for holes and 0.1 for electrons, against a measured 1.2 and 2.8 (Supardan and colleagues, 2019)."], "quench_ps": 13.8, "partly_crystallised": false, "strongest_bragg_peak_of_the_cations": 0.286, "barriers_ev": {"electrons": 0.148, "holes": 2.172}, "r2scan_gap_at_one_k_point_ev": 1.94, "largest_force_left_ev_angstrom": 0.082, "structure_from_learned_potential": {"lattice_angstrom": [[9.228, 5.328, 0.0], [-9.228, 5.328, 0.0], [0.0, 0.0, 44.7]], "sites_fractional": [["Si", 0.0045, 0.5046, 0.6147], ["Si", 0.1699, 0.8388, 0.6128], ["Si", 0.0023, 0.0011, 0.6115], ["Si", 0.1694, 0.3348, 0.6112], ["Si", 0.334, 0.6649, 0.6153], ["Si", 0.3349, 0.1707, 0.6111], ["Si", 0.5035, 0.5074, 0.6145], ["Si", 0.6674, 0.8382, 0.6143], ["Si", 0.5009, 0.0047, 0.6111], ["Si", 0.6657, 0.3381, 0.6139], ["Si", 0.8363, 0.674, 0.6139], ["Si", 0.8338, 0.1698, 0.6135], ["C", 0.1698, 0.6704, 0.6002], ["C", 0.3337, 0.0036, 0.5978], ["C", 0.1679, 0.1689, 0.5974], ["C", 0.3361, 0.5027, 0.5988], ["C", 0.4991, 0.8346, 0.5999], ["C", 0.5013, 0.339, 0.599], ["C", 0.6693, 0.6712, 0.5994], ["C", 0.8344, 0.0032, 0.5992], ["C", 0.6685, 0.1722, 0.599], ["C", 0.8361, 0.5043, 0.6009], ["C", 0.0019, 0.8339, 0.5983], ["C", 0.002, 0.3372, 0.5996], ["Si", 0.1673, 0.6671, 0.5575], ["Si", 0.333, 0.0003, 0.5562], ["Si", 0.1669, 0.1672, 0.556], ["Si", 0.3343, 0.5007, 0.5569], ["Si", 0.4995, 0.8328, 0.5573], ["Si", 0.5003, 0.3347, 0.5568], ["Si", 0.6671, 0.6673, 0.5572], ["Si", 0.833, 0.0003, 0.5571], ["Si", 0.6671, 0.1679, 0.5568], ["Si", 0.8339, 0.5009, 0.5576], ["Si", 0.9999, 0.8328, 0.5565], ["Si", 0.0002, 0.3342, 0.557], ["C", 0.1667, 0.5, 0.5428], ["C", 0.3333, 0.8333, 0.5428], ["C", 0.1667, 1.0, 0.5428], ["C", 0.3333, 0.3333, 0.5428], ["C", 0.5, 0.6667, 0.5428], ["C", 0.5, 0.1667, 0.5428], ["C", 0.6667, 0.5, 0.5428], ["C", 0.8333, 0.8333, 0.5428], ["C", 0.6667, 1.0, 0.5428], ["C", 0.8333, 0.3333, 0.5428], ["C", 0.0, 0.6667, 0.5428], ["C", 0.0, 0.1667, 0.5428], ["Si", 0.1667, 0.5, 0.5004], ["Si", 0.3333, 0.8333, 0.5004], ["Si", 0.1667, 1.0, 0.5004], ["Si", 0.3333, 0.3333, 0.5004], ["Si", 0.5, 0.6667, 0.5004], ["Si", 0.5, 0.1667, 0.5004], ["Si", 0.6667, 0.5, 0.5004], ["Si", 0.8333, 0.8333, 0.5004], ["Si", 0.6667, 1.0, 0.5004], ["Si", 0.8333, 0.3333, 0.5004], ["Si", 0.0, 0.6667, 0.5004], ["Si", 0.0, 0.1667, 0.5004], ["C", 0.1667, 0.6667, 0.4863], ["C", 0.3333, 0.0, 0.4863], ["C", 0.1667, 0.1667, 0.4863], ["C", 0.3333, 0.5, 0.4863], ["C", 0.5, 0.8333, 0.4863], ["C", 0.5, 0.3333, 0.4863], ["C", 0.6667, 0.6667, 0.4863], ["C", 0.8333, 0.0, 0.4863], ["C", 0.6667, 0.1667, 0.4863], ["C", 0.8333, 0.5, 0.4863], ["C", 0.0, 0.8333, 0.4863], ["C", 0.0, 0.3333, 0.4863], ["Si", 0.1667, 0.6667, 0.4441], ["Si", 0.3333, 0.0, 0.4441], ["Si", 0.1667, 0.1667, 0.4441], ["Si", 0.3333, 0.5, 0.4441], ["Si", 0.5, 0.8333, 0.4441], ["Si", 0.5, 0.3333, 0.4441], ["Si", 0.6667, 0.6667, 0.4441], ["Si", 0.8333, 0.0, 0.4441], ["Si", 0.6667, 0.1667, 0.4441], ["Si", 0.8333, 0.5, 0.4441], ["Si", 0.0, 0.8333, 0.4441], ["Si", 0.0, 0.3333, 0.4441], ["C", 1.0, 0.5, 0.4301], ["C", 0.1667, 0.8333, 0.4301], ["C", 0.0, 0.0, 0.4301], ["C", 0.1667, 0.3333, 0.4301], ["C", 0.3333, 0.6667, 0.4301], ["C", 0.3333, 0.1667, 0.4301], ["C", 0.5, 0.5, 0.4301], ["C", 0.6667, 0.8333, 0.4301], ["C", 0.5, 1.0, 0.4301], ["C", 0.6667, 0.3333, 0.4301], ["C", 0.8333, 0.6667, 0.4301], ["C", 0.8333, 0.1667, 0.4301], ["Si", 1.0, 0.5, 0.3878], ["Si", 0.1667, 0.8333, 0.3878], ["Si", 0.0, 0.0, 0.3878], ["Si", 0.1667, 0.3333, 0.3878], ["Si", 0.3333, 0.6667, 0.3878], ["Si", 0.3333, 0.1667, 0.3878], ["Si", 0.5, 0.5, 0.3878], ["Si", 0.6667, 0.8333, 0.3878], ["Si", 0.5, 1.0, 0.3878], ["Si", 0.6667, 0.3333, 0.3878], ["Si", 0.8333, 0.6667, 0.3878], ["Si", 0.8333, 0.1667, 0.3878], ["C", 0.1667, 0.6667, 0.3736], ["C", 0.3333, 0.0, 0.3736], ["C", 0.1667, 0.1667, 0.3736], ["C", 0.3333, 0.5, 0.3736], ["C", 0.5, 0.8333, 0.3736], ["C", 0.5, 0.3333, 0.3736], ["C", 0.6667, 0.6667, 0.3736], ["C", 0.8333, 0.0, 0.3736], ["C", 0.6667, 0.1667, 0.3736], ["C", 0.8333, 0.5, 0.3736], ["C", 0.0, 0.8333, 0.3736], ["C", 0.0, 0.3333, 0.3736], ["H", 0.1667, 0.6667, 0.3497], ["H", 0.3333, 0.0, 0.3497], ["H", 0.1667, 0.1667, 0.3497], ["H", 0.3333, 0.5, 0.3497], ["H", 0.5, 0.8333, 0.3497], ["H", 0.5, 0.3333, 0.3497], ["H", 0.6667, 0.6667, 0.3497], ["H", 0.8333, 0.0, 0.3497], ["H", 0.6667, 0.1667, 0.3497], ["H", 0.8333, 0.5, 0.3497], ["H", 0.0, 0.8333, 0.3497], ["H", 0.0, 0.3333, 0.3497], ["Si", 0.998, 0.5069, 0.9994], ["Si", 0.1628, 0.8357, 1.0], ["Si", 0.0026, 0.0052, 0.9998], ["Si", 0.1679, 0.3397, 0.0006], ["Si", 0.3326, 0.6717, 0.0002], ["Si", 0.3324, 0.1695, 0.0004], ["Si", 0.4991, 0.5032, 0.0009], ["Si", 0.6651, 0.8402, 0.9996], ["Si", 0.4963, 0.0031, 0.0008], ["Si", 0.6604, 0.3348, 0.9986], ["Si", 0.8283, 0.6684, 0.0], ["Si", 0.8339, 0.169, 0.0004], ["C", 0.1649, 0.6701, 0.0139], ["C", 0.3296, 0.0015, 0.0144], ["C", 0.1673, 0.1722, 0.0142], ["C", 0.3332, 0.5046, 0.0141], ["C", 0.4987, 0.8379, 0.0149], ["C", 0.4977, 0.3354, 0.0146], ["C", 0.665, 0.6716, 0.0139], ["C", 0.8346, 0.003, 0.0139], ["C", 0.6655, 0.1704, 0.0132], ["C", 0.8286, 0.5007, 0.0134], ["C", 0.9965, 0.8346, 0.014], ["C", 0.9998, 0.339, 0.0133], ["Si", 0.1664, 0.6675, 0.0562], ["Si", 0.3325, 0.9998, 0.0565], ["Si", 0.1669, 0.1678, 0.0564], ["Si", 0.3334, 0.5008, 0.0564], ["Si", 0.4998, 0.8341, 0.0565], ["Si", 0.4997, 0.3335, 0.0564], ["Si", 0.6666, 0.6678, 0.0562], ["Si", 0.8335, 0.0001, 0.0561], ["Si", 0.6665, 0.1675, 0.056], ["Si", 0.8322, 0.4998, 0.0559], ["Si", 0.9992, 0.8333, 0.0562], ["Si", 0.0, 0.3346, 0.0561], ["C", 0.1667, 0.5, 0.0703], ["C", 0.3333, 0.8333, 0.0703], ["C", 0.1667, 1.0, 0.0703], ["C", 0.3333, 0.3333, 0.0703], ["C", 0.5, 0.6667, 0.0703], ["C", 0.5, 0.1667, 0.0703], ["C", 0.6667, 0.5, 0.0703], ["C", 0.8333, 0.8333, 0.0703], ["C", 0.6667, 1.0, 0.0703], ["C", 0.8333, 0.3333, 0.0703], ["C", 0.0, 0.6667, 0.0703], ["C", 0.0, 0.1667, 0.0703], ["Si", 0.1667, 0.5, 0.1127], ["Si", 0.3333, 0.8333, 0.1127], ["Si", 0.1667, 1.0, 0.1127], ["Si", 0.3333, 0.3333, 0.1127], ["Si", 0.5, 0.6667, 0.1127], ["Si", 0.5, 0.1667, 0.1127], ["Si", 0.6667, 0.5, 0.1127], ["Si", 0.8333, 0.8333, 0.1127], ["Si", 0.6667, 1.0, 0.1127], ["Si", 0.8333, 0.3333, 0.1127], ["Si", 0.0, 0.6667, 0.1127], ["Si", 0.0, 0.1667, 0.1127], ["C", 0.1667, 0.6667, 0.1268], ["C", 0.3333, 0.0, 0.1268], ["C", 0.1667, 0.1667, 0.1268], ["C", 0.3333, 0.5, 0.1268], ["C", 0.5, 0.8333, 0.1268], ["C", 0.5, 0.3333, 0.1268], ["C", 0.6667, 0.6667, 0.1268], ["C", 0.8333, 0.0, 0.1268], ["C", 0.6667, 0.1667, 0.1268], ["C", 0.8333, 0.5, 0.1268], ["C", 0.0, 0.8333, 0.1268], ["C", 0.0, 0.3333, 0.1268], ["Si", 0.1667, 0.6667, 0.169], ["Si", 0.3333, 0.0, 0.169], ["Si", 0.1667, 0.1667, 0.169], ["Si", 0.3333, 0.5, 0.169], ["Si", 0.5, 0.8333, 0.169], ["Si", 0.5, 0.3333, 0.169], ["Si", 0.6667, 0.6667, 0.169], ["Si", 0.8333, 0.0, 0.169], ["Si", 0.6667, 0.1667, 0.169], ["Si", 0.8333, 0.5, 0.169], ["Si", 0.0, 0.8333, 0.169], ["Si", 0.0, 0.3333, 0.169], ["C", 1.0, 0.5, 0.1829], ["C", 0.1667, 0.8333, 0.1829], ["C", 0.0, 0.0, 0.1829], ["C", 0.1667, 0.3333, 0.1829], ["C", 0.3333, 0.6667, 0.1829], ["C", 0.3333, 0.1667, 0.1829], ["C", 0.5, 0.5, 0.1829], ["C", 0.6667, 0.8333, 0.1829], ["C", 0.5, 1.0, 0.1829], ["C", 0.6667, 0.3333, 0.1829], ["C", 0.8333, 0.6667, 0.1829], ["C", 0.8333, 0.1667, 0.1829], ["Si", 1.0, 0.5, 0.2253], ["Si", 0.1667, 0.8333, 0.2253], ["Si", 0.0, 0.0, 0.2253], ["Si", 0.1667, 0.3333, 0.2253], ["Si", 0.3333, 0.6667, 0.2253], ["Si", 0.3333, 0.1667, 0.2253], ["Si", 0.5, 0.5, 0.2253], ["Si", 0.6667, 0.8333, 0.2253], ["Si", 0.5, 1.0, 0.2253], ["Si", 0.6667, 0.3333, 0.2253], ["Si", 0.8333, 0.6667, 0.2253], ["Si", 0.8333, 0.1667, 0.2253], ["C", 0.1667, 0.6667, 0.2394], ["C", 0.3333, 0.0, 0.2394], ["C", 0.1667, 0.1667, 0.2394], ["C", 0.3333, 0.5, 0.2394], ["C", 0.5, 0.8333, 0.2394], ["C", 0.5, 0.3333, 0.2394], ["C", 0.6667, 0.6667, 0.2394], ["C", 0.8333, 0.0, 0.2394], ["C", 0.6667, 0.1667, 0.2394], ["C", 0.8333, 0.5, 0.2394], ["C", 0.0, 0.8333, 0.2394], ["C", 0.0, 0.3333, 0.2394], ["H", 0.1667, 0.6667, 0.2634], ["H", 0.3333, 0.0, 0.2634], ["H", 0.1667, 0.1667, 0.2634], ["H", 0.3333, 0.5, 0.2634], ["H", 0.5, 0.8333, 0.2634], ["H", 0.5, 0.3333, 0.2634], ["H", 0.6667, 0.6667, 0.2634], ["H", 0.8333, 0.0, 0.2634], ["H", 0.6667, 0.1667, 0.2634], ["H", 0.8333, 0.5, 0.2634], ["H", 0.0, 0.8333, 0.2634], ["H", 0.0, 0.3333, 0.2634], ["O", 0.5203, 0.8747, 0.7486], ["N", 0.5167, 0.7457, 0.7959], ["Al", 0.4693, 0.3362, 0.7813], ["Ta", 0.6906, 0.7119, 0.6781], ["O", 0.6526, 0.5201, 0.7034], ["Al", 0.1388, 0.4244, 0.7451], ["O", 0.027, 0.8469, 0.9155], ["O", 0.3017, 0.4976, 0.8985], ["O", 0.3776, 0.1962, 0.7569], ["O", 0.0786, 0.5583, 0.742], ["O", 0.0037, 0.2225, 0.7472], ["Ta", 0.5289, 0.3679, 0.6801], ["O", 0.8726, 0.8537, 0.6991], ["O", 0.0162, 0.5116, 0.6515], ["O", 0.1839, 0.0054, 0.6941], ["O", 0.8274, 0.012, 0.8947], ["O", 0.1817, 0.3284, 0.6484], ["N", 0.5089, 0.5173, 0.6537], ["O", 0.6368, 0.2529, 0.8599], ["Ta", 0.3352, 0.5298, 0.7983], ["O", 0.1867, 0.4802, 0.7015], ["N", 0.6535, 0.1529, 0.917], ["O", 0.1452, 0.8356, 0.963], ["O", 0.1101, 0.648, 0.9052], ["O", 0.1606, 0.026, 0.8032], ["Al", 0.3138, 0.4853, 0.6719], ["O", 0.9942, 0.7219, 0.7883], ["Al", 0.5584, 0.8905, 0.7093], ["Ta", 0.4215, 0.8619, 0.7842], ["Ta", 0.6297, 0.6412, 0.8268], ["O", 0.5645, 0.7233, 0.7109], ["O", 0.5023, 0.0117, 0.8107], ["O", 0.8471, 0.698, 0.6512], ["Al", 0.1137, 0.6916, 0.7695], ["O", 0.652, 0.8525, 0.9636], ["O", 0.3429, 0.7429, 0.8609], ["O", 0.7663, 0.8664, 0.7559], ["Ta", 0.1562, 0.1534, 0.6741], ["Ta", 0.1941, 0.1816, 0.833], ["O", 0.1646, 0.1798, 0.913], ["O", 0.2503, 0.683, 0.7956], ["O", 0.3357, 0.1581, 0.9638], ["Ta", 0.1695, 0.0181, 0.9339], ["O", 0.873, 0.3519, 0.7008], ["Al", 0.0123, 0.8374, 0.6751], ["Al", 0.4921, 0.8406, 0.9493], ["O", 0.8462, 0.3163, 0.8062], ["N", 0.6356, 0.781, 0.8579], ["Ta", 0.9898, 0.6663, 0.9344], ["O", 0.0237, 0.699, 0.6967], ["Al", 0.0158, 0.3688, 0.8195], ["Ta", 0.6637, 0.2024, 0.8225], ["O", 0.3338, 0.3389, 0.6928], ["O", 0.3239, 0.6355, 0.6512], ["Ta", 0.1674, 0.35, 0.922], ["Ta", 0.0339, 0.5314, 0.6941], ["Al", 0.2267, 0.0347, 0.7648], ["O", 0.2632, 0.8831, 0.7637], ["Ta", 0.5771, 0.7022, 0.7572], ["N", 0.5657, 0.545, 0.7836], ["Al", 0.8468, 0.1856, 0.6869], ["O", 0.8171, 0.5505, 0.9136], ["O", 0.13, 0.4209, 0.7879], ["O", 0.8294, 0.804, 0.8224], ["O", 0.3371, 0.1728, 0.6484], ["O", 0.0975, 0.8056, 0.8467], ["O", 0.0244, 0.0172, 0.8503], ["O", 0.3423, 0.6864, 0.9641], ["O", 0.999, 0.5328, 0.963], ["O", 0.766, 0.0781, 0.8357], ["O", 0.0675, 0.0032, 0.7461], ["Al", 0.5062, 0.165, 0.9362], ["O", 0.6355, 0.3294, 0.9619], ["O", 0.6511, 0.3498, 0.6501], ["O", 0.3128, 0.3269, 0.8011], ["O", 0.3957, 0.8778, 0.699], ["O", 0.8277, 0.1754, 0.6492], ["O", 0.3498, 0.2354, 0.8579], ["O", 0.4888, 0.999, 0.9637], ["O", 0.7352, 0.0367, 0.7096], ["O", 0.3375, 0.0411, 0.9168], ["O", 0.4882, 0.0137, 0.6472], ["O", 0.0518, 0.5101, 0.8443], ["O", 0.4114, 0.5523, 0.8385], ["O", 0.345, 0.5393, 0.7537], ["Ta", 0.9208, 0.0289, 0.7328], ["Ta", 0.6363, 0.511, 0.933], ["N", 0.6667, 0.8309, 0.6522], ["O", 0.4821, 0.1771, 0.6962], ["O", 0.0007, 0.1566, 0.6949], ["O", 0.5782, 0.2908, 0.8024], ["O", 0.845, 0.1668, 0.9643], ["Ta", 0.4685, 0.6847, 0.8834], ["Al", 0.015, 0.8434, 0.816], ["Al", 0.5325, 0.3305, 0.8706], ["O", 0.5093, 0.5028, 0.9644], ["O", 0.8185, 0.6551, 0.9628], ["O", 0.4948, 0.8205, 0.9111], ["O", 0.5836, 0.614, 0.9082], ["N", 0.0292, 0.0054, 0.6486], ["Ta", 0.8197, 0.9612, 0.8546], ["O", 0.5256, 0.3336, 0.9109], ["O", 0.9895, 0.3244, 0.9103], ["O", 0.1774, 0.3555, 0.9636], ["Ta", 0.1484, 0.6817, 0.864], ["Ta", 0.358, 0.0012, 0.6773], ["Ta", 0.8124, 0.1459, 0.9224], ["O", 0.1771, 0.8552, 0.6499], ["O", 0.0979, 0.2849, 0.8388], ["O", 0.6272, 0.5006, 0.8508], ["O", 0.0295, 0.0178, 0.964]]}, "structure_after_r2scan": {"lattice_angstrom": [[9.228, 5.328, 0.0], [-9.228, 5.328, 0.0], [0.0, 0.0, 44.7]], "sites_fractional": [["Si", 0.0032, 0.4988, 0.6148], ["Si", 0.1695, 0.8335, 0.6127], ["Si", 0.0024, 0.9972, 0.6115], ["Si", 0.1689, 0.3297, 0.6112], ["Si", 0.3348, 0.6608, 0.6145], ["Si", 0.3351, 0.1658, 0.6113], ["Si", 0.5037, 0.5019, 0.6136], ["Si", 0.6675, 0.8338, 0.6138], ["Si", 0.5004, 0.9997, 0.6113], ["Si", 0.6659, 0.3336, 0.6137], ["Si", 0.8372, 0.6691, 0.6133], ["Si", 0.8335, 0.1638, 0.6142], ["C", 0.169, 0.6656, 0.6003], ["C", 0.3337, 0.9992, 0.598], ["C", 0.1684, 0.165, 0.5975], ["C", 0.3356, 0.4976, 0.5986], ["C", 0.4997, 0.8314, 0.5996], ["C", 0.5012, 0.334, 0.5989], ["C", 0.6697, 0.6672, 0.5992], ["C", 0.8345, 0.9992, 0.5992], ["C", 0.6687, 0.1678, 0.5996], ["C", 0.8358, 0.5, 0.6007], ["C", 0.0023, 0.8304, 0.5983], ["C", 0.001, 0.332, 0.6], ["Si", 0.1671, 0.6663, 0.5574], ["Si", 0.3329, 0.9996, 0.5562], ["Si", 0.1671, 0.1665, 0.556], ["Si", 0.3341, 0.4997, 0.5567], ["Si", 0.4997, 0.8325, 0.5571], ["Si", 0.5001, 0.3337, 0.5567], ["Si", 0.6672, 0.6667, 0.557], ["Si", 0.8332, 0.9997, 0.557], ["Si", 0.6673, 0.1672, 0.5571], ["Si", 0.8339, 0.5001, 0.5575], ["Si", 0.0001, 0.8323, 0.5565], ["Si", 0.9999, 0.3331, 0.5572], ["C", 0.1667, 0.5, 0.5428], ["C", 0.3333, 0.8333, 0.5428], ["C", 0.1667, 1.0, 0.5428], ["C", 0.3333, 0.3333, 0.5428], ["C", 0.5, 0.6667, 0.5428], ["C", 0.5, 0.1667, 0.5428], ["C", 0.6667, 0.5, 0.5428], ["C", 0.8333, 0.8333, 0.5428], ["C", 0.6667, 1.0, 0.5428], ["C", 0.8333, 0.3333, 0.5428], ["C", 0.0, 0.6667, 0.5428], ["C", 0.0, 0.1667, 0.5428], ["Si", 0.1667, 0.5, 0.5004], ["Si", 0.3333, 0.8333, 0.5004], ["Si", 0.1667, 1.0, 0.5004], ["Si", 0.3333, 0.3333, 0.5004], ["Si", 0.5, 0.6667, 0.5004], ["Si", 0.5, 0.1667, 0.5004], ["Si", 0.6667, 0.5, 0.5004], ["Si", 0.8333, 0.8333, 0.5004], ["Si", 0.6667, 1.0, 0.5004], ["Si", 0.8333, 0.3333, 0.5004], ["Si", 0.0, 0.6667, 0.5004], ["Si", 0.0, 0.1667, 0.5004], ["C", 0.1667, 0.6667, 0.4863], ["C", 0.3333, 0.0, 0.4863], ["C", 0.1667, 0.1667, 0.4863], ["C", 0.3333, 0.5, 0.4863], ["C", 0.5, 0.8333, 0.4863], ["C", 0.5, 0.3333, 0.4863], ["C", 0.6667, 0.6667, 0.4863], ["C", 0.8333, 0.0, 0.4863], ["C", 0.6667, 0.1667, 0.4863], ["C", 0.8333, 0.5, 0.4863], ["C", 0.0, 0.8333, 0.4863], ["C", 0.0, 0.3333, 0.4863], ["Si", 0.1667, 0.6667, 0.4441], ["Si", 0.3333, 0.0, 0.4441], ["Si", 0.1667, 0.1667, 0.4441], ["Si", 0.3333, 0.5, 0.4441], ["Si", 0.5, 0.8333, 0.4441], ["Si", 0.5, 0.3333, 0.4441], ["Si", 0.6667, 0.6667, 0.4441], ["Si", 0.8333, 0.0, 0.4441], ["Si", 0.6667, 0.1667, 0.4441], ["Si", 0.8333, 0.5, 0.4441], ["Si", 0.0, 0.8333, 0.4441], ["Si", 0.0, 0.3333, 0.4441], ["C", 1.0, 0.5, 0.4301], ["C", 0.1667, 0.8333, 0.4301], ["C", 0.0, 0.0, 0.4301], ["C", 0.1667, 0.3333, 0.4301], ["C", 0.3333, 0.6667, 0.4301], ["C", 0.3333, 0.1667, 0.4301], ["C", 0.5, 0.5, 0.4301], ["C", 0.6667, 0.8333, 0.4301], ["C", 0.5, 1.0, 0.4301], ["C", 0.6667, 0.3333, 0.4301], ["C", 0.8333, 0.6667, 0.4301], ["C", 0.8333, 0.1667, 0.4301], ["Si", 1.0, 0.5, 0.3878], ["Si", 0.1667, 0.8333, 0.3878], ["Si", 0.0, 0.0, 0.3878], ["Si", 0.1667, 0.3333, 0.3878], ["Si", 0.3333, 0.6667, 0.3878], ["Si", 0.3333, 0.1667, 0.3878], ["Si", 0.5, 0.5, 0.3878], ["Si", 0.6667, 0.8333, 0.3878], ["Si", 0.5, 1.0, 0.3878], ["Si", 0.6667, 0.3333, 0.3878], ["Si", 0.8333, 0.6667, 0.3878], ["Si", 0.8333, 0.1667, 0.3878], ["C", 0.1667, 0.6667, 0.3736], ["C", 0.3333, 0.0, 0.3736], ["C", 0.1667, 0.1667, 0.3736], ["C", 0.3333, 0.5, 0.3736], ["C", 0.5, 0.8333, 0.3736], ["C", 0.5, 0.3333, 0.3736], ["C", 0.6667, 0.6667, 0.3736], ["C", 0.8333, 0.0, 0.3736], ["C", 0.6667, 0.1667, 0.3736], ["C", 0.8333, 0.5, 0.3736], ["C", 0.0, 0.8333, 0.3736], ["C", 0.0, 0.3333, 0.3736], ["H", 0.1667, 0.6667, 0.3497], ["H", 0.3333, 0.0, 0.3497], ["H", 0.1667, 0.1667, 0.3497], ["H", 0.3333, 0.5, 0.3497], ["H", 0.5, 0.8333, 0.3497], ["H", 0.5, 0.3333, 0.3497], ["H", 0.6667, 0.6667, 0.3497], ["H", 0.8333, 0.0, 0.3497], ["H", 0.6667, 0.1667, 0.3497], ["H", 0.8333, 0.5, 0.3497], ["H", 0.0, 0.8333, 0.3497], ["H", 0.0, 0.3333, 0.3497], ["Si", 0.9984, 0.5035, 0.0001], ["Si", 0.1621, 0.8316, 0.0009], ["Si", 0.0012, 0.0021, 0.9991], ["Si", 0.1666, 0.3365, 1.0], ["Si", 0.3353, 0.6723, 0.9994], ["Si", 0.3295, 0.1652, 0.001], ["Si", 0.4994, 0.4996, 0.0001], ["Si", 0.6671, 0.8423, 0.9992], ["Si", 0.4943, 0.9997, 0.0023], ["Si", 0.6599, 0.3285, 0.9993], ["Si", 0.8274, 0.6637, 0.9996], ["Si", 0.835, 0.1693, 0.0013], ["C", 0.1663, 0.6676, 0.014], ["C", 0.328, 0.9987, 0.0152], ["C", 0.1651, 0.1692, 0.014], ["C", 0.3337, 0.5027, 0.013], ["C", 0.5006, 0.8362, 0.0149], ["C", 0.4974, 0.3324, 0.0143], ["C", 0.6648, 0.671, 0.0127], ["C", 0.835, 0.0017, 0.0139], ["C", 0.665, 0.1667, 0.014], ["C", 0.8278, 0.4972, 0.0135], ["C", 0.9951, 0.8317, 0.0136], ["C", 0.0008, 0.3377, 0.0139], ["Si", 0.1668, 0.6669, 0.0562], ["Si", 0.3319, 0.9993, 0.0568], ["Si", 0.1662, 0.1671, 0.0562], ["Si", 0.3334, 0.5004, 0.0559], ["Si", 0.5003, 0.8336, 0.0566], ["Si", 0.4995, 0.333, 0.0563], ["Si", 0.6665, 0.668, 0.0558], ["Si", 0.8336, 0.9996, 0.0562], ["Si", 0.6664, 0.167, 0.0564], ["Si", 0.832, 0.4991, 0.056], ["Si", 0.9987, 0.8328, 0.0561], ["Si", 0.0005, 0.3344, 0.0563], ["C", 0.1667, 0.5, 0.0703], ["C", 0.3333, 0.8333, 0.0703], ["C", 0.1667, 1.0, 0.0703], ["C", 0.3333, 0.3333, 0.0703], ["C", 0.5, 0.6667, 0.0703], ["C", 0.5, 0.1667, 0.0703], ["C", 0.6667, 0.5, 0.0703], ["C", 0.8333, 0.8333, 0.0703], ["C", 0.6667, 1.0, 0.0703], ["C", 0.8333, 0.3333, 0.0703], ["C", 0.0, 0.6667, 0.0703], ["C", 0.0, 0.1667, 0.0703], ["Si", 0.1667, 0.5, 0.1127], ["Si", 0.3333, 0.8333, 0.1127], ["Si", 0.1667, 1.0, 0.1127], ["Si", 0.3333, 0.3333, 0.1127], ["Si", 0.5, 0.6667, 0.1127], ["Si", 0.5, 0.1667, 0.1127], ["Si", 0.6667, 0.5, 0.1127], ["Si", 0.8333, 0.8333, 0.1127], ["Si", 0.6667, 1.0, 0.1127], ["Si", 0.8333, 0.3333, 0.1127], ["Si", 0.0, 0.6667, 0.1127], ["Si", 0.0, 0.1667, 0.1127], ["C", 0.1667, 0.6667, 0.1268], ["C", 0.3333, 0.0, 0.1268], ["C", 0.1667, 0.1667, 0.1268], ["C", 0.3333, 0.5, 0.1268], ["C", 0.5, 0.8333, 0.1268], ["C", 0.5, 0.3333, 0.1268], ["C", 0.6667, 0.6667, 0.1268], ["C", 0.8333, 0.0, 0.1268], ["C", 0.6667, 0.1667, 0.1268], ["C", 0.8333, 0.5, 0.1268], ["C", 0.0, 0.8333, 0.1268], ["C", 0.0, 0.3333, 0.1268], ["Si", 0.1667, 0.6667, 0.169], ["Si", 0.3333, 0.0, 0.169], ["Si", 0.1667, 0.1667, 0.169], ["Si", 0.3333, 0.5, 0.169], ["Si", 0.5, 0.8333, 0.169], ["Si", 0.5, 0.3333, 0.169], ["Si", 0.6667, 0.6667, 0.169], ["Si", 0.8333, 0.0, 0.169], ["Si", 0.6667, 0.1667, 0.169], ["Si", 0.8333, 0.5, 0.169], ["Si", 0.0, 0.8333, 0.169], ["Si", 0.0, 0.3333, 0.169], ["C", 1.0, 0.5, 0.1829], ["C", 0.1667, 0.8333, 0.1829], ["C", 0.0, 0.0, 0.1829], ["C", 0.1667, 0.3333, 0.1829], ["C", 0.3333, 0.6667, 0.1829], ["C", 0.3333, 0.1667, 0.1829], ["C", 0.5, 0.5, 0.1829], ["C", 0.6667, 0.8333, 0.1829], ["C", 0.5, 1.0, 0.1829], ["C", 0.6667, 0.3333, 0.1829], ["C", 0.8333, 0.6667, 0.1829], ["C", 0.8333, 0.1667, 0.1829], ["Si", 1.0, 0.5, 0.2253], ["Si", 0.1667, 0.8333, 0.2253], ["Si", 0.0, 0.0, 0.2253], ["Si", 0.1667, 0.3333, 0.2253], ["Si", 0.3333, 0.6667, 0.2253], ["Si", 0.3333, 0.1667, 0.2253], ["Si", 0.5, 0.5, 0.2253], ["Si", 0.6667, 0.8333, 0.2253], ["Si", 0.5, 1.0, 0.2253], ["Si", 0.6667, 0.3333, 0.2253], ["Si", 0.8333, 0.6667, 0.2253], ["Si", 0.8333, 0.1667, 0.2253], ["C", 0.1667, 0.6667, 0.2394], ["C", 0.3333, 0.0, 0.2394], ["C", 0.1667, 0.1667, 0.2394], ["C", 0.3333, 0.5, 0.2394], ["C", 0.5, 0.8333, 0.2394], ["C", 0.5, 0.3333, 0.2394], ["C", 0.6667, 0.6667, 0.2394], ["C", 0.8333, 0.0, 0.2394], ["C", 0.6667, 0.1667, 0.2394], ["C", 0.8333, 0.5, 0.2394], ["C", 0.0, 0.8333, 0.2394], ["C", 0.0, 0.3333, 0.2394], ["H", 0.1667, 0.6667, 0.2634], ["H", 0.3333, 0.0, 0.2634], ["H", 0.1667, 0.1667, 0.2634], ["H", 0.3333, 0.5, 0.2634], ["H", 0.5, 0.8333, 0.2634], ["H", 0.5, 0.3333, 0.2634], ["H", 0.6667, 0.6667, 0.2634], ["H", 0.8333, 0.0, 0.2634], ["H", 0.6667, 0.1667, 0.2634], ["H", 0.8333, 0.5, 0.2634], ["H", 0.0, 0.8333, 0.2634], ["H", 0.0, 0.3333, 0.2634], ["O", 0.4971, 0.8133, 0.7489], ["N", 0.5031, 0.6884, 0.7954], ["Al", 0.4574, 0.2797, 0.7822], ["Ta", 0.6849, 0.6951, 0.6763], ["O", 0.6461, 0.5031, 0.7047], ["Al", 0.1056, 0.3676, 0.752], ["O", 0.0318, 0.8339, 0.9155], ["O", 0.2566, 0.4619, 0.896], ["O", 0.3659, 0.1391, 0.758], ["O", 0.0607, 0.5064, 0.7451], ["O", 0.982, 0.1724, 0.7504], ["Ta", 0.526, 0.3538, 0.6801], ["O", 0.8719, 0.8343, 0.6993], ["O", 0.0088, 0.4982, 0.6516], ["O", 0.1805, 0.9919, 0.6944], ["O", 0.8213, 0.9409, 0.8978], ["O", 0.1831, 0.32, 0.6484], ["N", 0.512, 0.5093, 0.6531], ["O", 0.6305, 0.1997, 0.862], ["Ta", 0.3248, 0.4741, 0.7989], ["O", 0.1924, 0.4834, 0.6975], ["N", 0.6296, 0.0543, 0.9209], ["O", 0.1432, 0.8265, 0.9637], ["O", 0.1029, 0.6186, 0.9076], ["O", 0.1583, 0.9738, 0.8047], ["Al", 0.3181, 0.481, 0.6705], ["O", 0.9843, 0.6772, 0.7911], ["Al", 0.5463, 0.8587, 0.7106], ["Ta", 0.4073, 0.8063, 0.7857], ["Ta", 0.6203, 0.5924, 0.8261], ["O", 0.5493, 0.6905, 0.709], ["O", 0.5007, 0.9573, 0.8117], ["O", 0.8478, 0.6884, 0.6511], ["Al", 0.0993, 0.6405, 0.7724], ["O", 0.6652, 0.8725, 0.9618], ["O", 0.334, 0.6993, 0.8602], ["O", 0.7466, 0.81, 0.7547], ["Ta", 0.1547, 0.1431, 0.6745], ["Ta", 0.1896, 0.1271, 0.8345], ["O", 0.177, 0.1611, 0.9122], ["O", 0.2374, 0.6283, 0.7976], ["O", 0.323, 0.1467, 0.9647], ["Ta", 0.1761, 0.0039, 0.935], ["O", 0.8734, 0.3224, 0.7016], ["Al", 0.0141, 0.8196, 0.6759], ["Al", 0.4938, 0.8506, 0.9451], ["O", 0.8371, 0.2611, 0.8081], ["N", 0.6222, 0.7289, 0.8573], ["Ta", 0.988, 0.6548, 0.935], ["O", 0.0268, 0.6814, 0.6978], ["Al", 0.0005, 0.3059, 0.8245], ["Ta", 0.6548, 0.1495, 0.8243], ["O", 0.3344, 0.3313, 0.6923], ["O", 0.3323, 0.6332, 0.6501], ["Ta", 0.1432, 0.3105, 0.9215], ["Ta", 0.0299, 0.5073, 0.6942], ["Al", 0.2128, 0.9795, 0.7659], ["O", 0.2499, 0.8286, 0.7652], ["Ta", 0.5585, 0.648, 0.755], ["N", 0.5419, 0.4876, 0.7831], ["Al", 0.8412, 0.1547, 0.6881], ["O", 0.8148, 0.5369, 0.9134], ["O", 0.1143, 0.3633, 0.7927], ["O", 0.8156, 0.7496, 0.8225], ["O", 0.3377, 0.1643, 0.6489], ["O", 0.0833, 0.7436, 0.8487], ["O", 0.0133, 0.9502, 0.8491], ["O", 0.3542, 0.6977, 0.9638], ["O", 0.998, 0.5234, 0.9637], ["O", 0.7639, 0.0311, 0.8395], ["O", 0.0533, 0.957, 0.7482], ["Al", 0.5177, 0.1351, 0.9357], ["O", 0.6357, 0.3107, 0.9618], ["O", 0.651, 0.3419, 0.6502], ["O", 0.3003, 0.2687, 0.8023], ["O", 0.395, 0.8683, 0.7002], ["O", 0.8277, 0.1571, 0.6501], ["O", 0.3471, 0.1829, 0.8591], ["O", 0.4797, 0.9936, 0.9656], ["O", 0.7256, 0.0022, 0.7108], ["O", 0.3404, 0.0148, 0.9189], ["O", 0.4856, 0.0024, 0.6476], ["O", 0.0355, 0.4455, 0.8492], ["O", 0.3977, 0.4978, 0.8391], ["O", 0.3167, 0.4786, 0.7543], ["Ta", 0.908, 0.9823, 0.7334], ["Ta", 0.6319, 0.4739, 0.9332], ["N", 0.6675, 0.8206, 0.6519], ["O", 0.4802, 0.1659, 0.6967], ["O", 0.9971, 0.1315, 0.6977], ["O", 0.5666, 0.2357, 0.804], ["O", 0.8471, 0.1712, 0.9654], ["Ta", 0.4499, 0.63, 0.8827], ["Al", 0.0066, 0.7979, 0.8195], ["Al", 0.5308, 0.285, 0.8707], ["O", 0.5142, 0.4917, 0.9637], ["O", 0.8155, 0.6418, 0.9623], ["O", 0.4829, 0.7596, 0.9116], ["O", 0.5466, 0.5369, 0.9052], ["N", 0.0286, 0.9996, 0.6488], ["Ta", 0.8112, 0.9061, 0.857], ["O", 0.5409, 0.2897, 0.9109], ["O", 0.9524, 0.2323, 0.9116], ["O", 0.1709, 0.3439, 0.9627], ["Ta", 0.138, 0.6248, 0.8661], ["Ta", 0.3566, 0.989, 0.6778], ["Ta", 0.7904, 0.051, 0.9304], ["O", 0.1749, 0.8464, 0.6501], ["O", 0.0855, 0.2202, 0.8422], ["O", 0.6191, 0.45, 0.8495], ["O", 0.0168, 0.0074, 0.9626]]}, "definitions": "The barrier for holes is the channel's valence edge less the insulator's, and that for electrons is the insulator's conduction edge less the channel's. By our own rule, the glass's valence edge passes over one filled level for every 20 anions, which in oxides usually puts it 0.2 to 0.7 eV under the highest, and with nitrogen can put it further. Its conduction edge passes over up to as many empty levels that are spread over fewer than ten atoms.", "run_times": ["r²SCAN and HSE06 on the channel's crystal (8 atoms): 8 s on 16 vCPUs (Intel Xeon).", "melt, quench and vibrations of the glass with PET-MAD, 6 runs (105 atoms): 2,579 to 3,092 s each on 4 vCPUs (AMD EPYC).", "r²SCAN relaxation of the glass in the DFT code, 6 runs (105 atoms): 155 to 717 s each on 16 vCPUs (AMD EPYC, Intel Xeon).", "levels of the glass in the DFT code, once with HSE06 and twice with dielectric-dependent PBE0, 6 runs (105 atoms): 257 to 639 s each on 16 vCPUs (AMD EPYC, Intel Xeon).", "melt and quench of the insulator on the channel with PET-MAD, 10 runs (279 atoms): 1,006 to 2,293 s each on 16 vCPUs (AMD EPYC).", "r²SCAN relaxation of the stack in the DFT code, 10 runs (375 atoms): 173 to 444 s each on 16 vCPUs (AMD EPYC, Intel Xeon)."]}